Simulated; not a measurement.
{"material": "amorphous SiO₂/largely crystalline HfO₂ with an oxide layer of 75% Tc and 25% Ba", "family": "dipole layers between amorphous silica and largely crystalline hafnia", "design": {"dopant": "Tc", "codopant": "Ba", "share": 25}, "added_cations_1e14_per_cm2": {"Ba": 1.81, "Tc": 5.44}, "method": "Learned potentials made this structure. NEP89 quenched the two films, and PET-MAD relaxed them, and then, with every mass set to 25 u, melted the middle of the stack at 5000 K, held it at 3200 K for 4.5 ps, cooled it to 1400 K in 9 ps and then to 100 K, and relaxed it. r²SCAN at 500 eV (PAW, Γ point, dipole correction) then relaxed it for up to 12 steps, towards 0.12 eV/Å. Atoms tagged 0 stayed where the potentials put them, and those tagged 2 moved as one body. The undoped stacks' and crystalline oxides' values were calculated beforehand in the DFT code, with the same PAW files. A threshold shift is the vacuum step of a blank, which is the same stack with a layer of HfO₂, less this stack's. In trials with Tc alone, no chain of bonds joined the silica to the hafnia in 8 of 11 cells. The shift of such a cell is that of two separate faces with the oxide between them, and not of a bonded gate stack.", "check_against_measurements": "This method missed its check: for six elements, differences between mean shifts were 0.32 V off, where 0.25 was allowed and predicting no change gives 0.44. That supports a large change's direction, and not its size. The other quantities are unchecked. No measured shift was compared for Ba. No measured shift was compared for Tc.", "limits": "There is no silicon channel, gate metal or fixed charge, and the layer was put at the interface by hand. The potentials have no explicit long-range electrostatics. PET-MAD's energies favour large dipoles more than r²SCAN's do, so it probably exaggerates differences between layers. The slab's free faces can set its gap. The melt's height is fixed by an assumed volume for each oxide, which the added thickness mostly repeats.", "note": "This is one small glass. Its step scatters from glass to glass by 0.6 to 1.2 V, depending on the layer, so only the mean of many is a prediction. A state's shares are as the DFT code divides it among the atoms, and another division would give other shares.", "zero_of_the_shifts": "The blank only adds HfO₂ to HfO₂, which should shift nothing, yet its vacuum step lies 0.26 ± 0.05 V from that of the stack with no layer, for an unknown cause. So the zero of these shifts is unsure by about that much, and those from the blank were mostly more negative than the measured ones.", "r2SCAN": {"vacuum_step_hafnia_less_silica_eV": -1.605, "slab_gap_eV": 0.796, "highest_filled_state_shares": {"O": 0.93, "Si": 0.0, "Hf": 0.06, "Ba": 0.0, "Tc": 0.0}, "lowest_empty_state_shares": {"O": 0.49, "Si": 0.0, "Hf": 0.03, "Ba": 0.0, "Tc": 0.48}, "threshold_shift_V": -0.339, "largest_force_left_eV_per_angstrom": 1.003, "dopants": {"Ba": {"effective_coordination_number": 6.7, "oxygen_bond_angstrom": 2.727, "share_of_its_oxygens_on_Si": 0.0, "share_of_its_oxygens_on_Hf": 0.6}, "Tc": {"effective_coordination_number": 4.03, "oxygen_bond_angstrom": 1.724, "share_of_its_oxygens_on_Si": 0.0, "share_of_its_oxygens_on_Hf": 0.44}}, "Si_O_Si_bridges": 48, "oxygens_on_one_Si": 0, "O_O_bonds": 0}, "structure_from_the_learned_potentials": {"cell_angstrom": [10.5, 10.5, 32.0], "elements": "O O O O O Si Si O Si Si Si Si O O O O O O Si O O O Si O Si Si O Si Si O O O O O O Si O O O O Si O O O O Si Si Si O O O Si Si Si O O O O O O O Si O O O Si O O Si Si O O Hf Hf O Hf Hf O Hf O O O O O Hf O O O O Hf O O Hf Hf Hf Hf Hf O Hf O O Hf Hf O O O O O O O O Hf O O Hf O Hf O O O O O Hf O O Hf O O O O O Hf O O O O Hf O Hf O O O Hf O O O O O O O O O O Ba O O O O O Tc O Tc O Tc O O Tc O Ba O Tc O Tc O O", "tags": "1110001010101101001111000100110001011100111010110101001111011100011100002121211222111211111221211111222121112222222222212111111221222111211212221111111111111111111111111111111", "positions_angstrom": [[7.363, 0.656, 10.003], [1.241, 7.928, 9.77], [9.788, 8.644, 12.789], [3.056, 2.138, 5.417], [9.836, 2.84, 7.71], [6.588, 8.017, 8.667], [9.51, 7.094, 12.35], [6.633, 6.939, 7.463], [2.789, 8.238, 9.453], [5.746, 5.693, 6.975], [5.788, 3.606, 11.418], [9.728, 3.36, 6.156], [9.431, 9.673, 10.489], [3.453, 1.69, 13.275], [7.892, 8.933, 8.512], [2.67, 0.378, 11.209], [4.562, 0.267, 6.585], [6.863, 2.815, 7.65], [6.564, 6.657, 11.62], [1.798, 2.771, 11.644], [6.852, 2.524, 12.008], [6.567, 7.406, 10.172], [1.737, 2.535, 6.251], [1.404, 1.349, 7.327], [3.181, 6.99, 6.83], [0.656, 6.435, 10.038], [0.522, 5.616, 8.659], [4.098, 9.515, 7.451], [9.493, 10.058, 12.055], [3.779, 9.415, 13.105], [2.936, 9.624, 8.603], [5.341, 8.984, 8.34], [10.031, 4.957, 6.281], [0.214, 0.626, 12.226], [1.696, 6.51, 6.429], [1.311, 1.289, 11.211], [3.638, 8.171, 10.811], [2.721, 6.998, 13.059], [3.284, 7.019, 8.465], [5.412, 4.876, 8.336], [3.847, 0.364, 12.362], [0.607, 1.547, 9.795], [6.436, 5.067, 11.334], [1.871, 3.975, 7.02], [4.371, 3.79, 12.176], [6.883, 3.196, 6.055], [1.666, 5.799, 12.736], [2.97, 3.162, 12.688], [3.531, 8.483, 6.328], [2.246, 4.43, 13.468], [0.426, 2.668, 5.295], [3.866, 7.941, 12.399], [5.512, 3.273, 8.45], [0.095, 1.511, 8.283], [9.744, 6.694, 10.78], [7.915, 6.842, 12.517], [1.617, 5.644, 11.104], [0.133, 6.207, 13.179], [6.562, 4.777, 5.926], [5.362, 0.436, 11.766], [8.044, 0.205, 12.468], [8.498, 10.195, 9.289], [9.449, 0.382, 8.185], [4.343, 6.039, 6.25], [8.344, 2.953, 5.448], [6.898, 0.947, 11.562], [5.433, 2.917, 9.991], [5.325, 7.231, 12.508], [0.892, 5.282, 7.121], [4.426, 1.811, 6.208], [4.299, 2.592, 7.631], [5.72, 2.302, 5.36], [7.429, 1.707, 26.275], [0.784, 1.526, 19.527], [2.176, 0.563, 26.694], [5.758, 5.169, 21.088], [3.928, 1.713, 26.274], [5.857, 4.021, 23.058], [0.456, 8.738, 22.383], [2.173, 5.817, 26.702], [0.425, 2.966, 24.696], [9.176, 8.256, 26.644], [5.972, 9.018, 22.638], [6.724, 6.311, 17.189], [3.008, 0.304, 21.246], [5.68, 0.563, 26.698], [6.971, 0.507, 20.377], [6.884, 3.074, 21.149], [1.869, 7.111, 22.699], [7.481, 7.518, 22.581], [0.555, 6.103, 17.991], [0.423, 5.492, 24.887], [3.924, 6.967, 26.272], [5.599, 1.965, 19.786], [9.176, 9.624, 25.165], [3.94, 7.303, 22.582], [8.729, 0.204, 21.346], [9.43, 2.013, 20.297], [9.001, 3.827, 21.214], [1.555, 1.84, 21.452], [9.174, 5.815, 26.705], [0.425, 1.71, 26.275], [5.677, 9.628, 25.169], [2.087, 9.812, 22.946], [5.676, 5.819, 26.701], [3.969, 9.825, 16.693], [9.168, 8.359, 16.785], [1.981, 4.311, 23.076], [7.428, 0.242, 24.877], [5.675, 3.005, 26.649], [9.177, 3.001, 26.657], [2.175, 9.63, 25.166], [2.172, 8.258, 26.638], [0.425, 8.218, 24.685], [7.426, 6.964, 26.274], [0.425, 0.245, 24.879], [9.175, 4.374, 25.182], [7.435, 2.964, 24.696], [5.672, 8.259, 26.644], [5.407, 1.08, 15.16], [3.926, 8.219, 24.686], [2.167, 0.171, 19.519], [5.804, 9.149, 20.544], [10.137, 0.032, 18.294], [1.806, 8.523, 17.91], [2.546, 3.613, 21.23], [3.794, 8.737, 21.223], [7.43, 8.214, 24.688], [3.925, 5.491, 24.889], [9.173, 9.639, 23.065], [3.929, 0.245, 24.882], [5.676, 4.379, 25.18], [2.178, 3.004, 26.649], [5.693, 1.189, 22.986], [0.362, 4.631, 20.974], [7.91, 8.724, 20.919], [0.424, 6.966, 26.271], [9.306, 4.388, 23.102], [0.474, 5.62, 22.711], [9.174, 0.558, 26.695], [9.583, 7.126, 22.605], [7.428, 5.491, 24.888], [2.173, 4.377, 25.178], [3.928, 2.967, 24.692], [7.815, 5.575, 21.261], [4.063, 2.256, 21.202], [5.777, 6.465, 22.968], [6.026, 8.714, 18.328], [8.708, 4.406, 19.049], [5.86, 7.082, 20.453], [3.779, 5.441, 21.561], [4.139, 6.955, 16.749], [0.569, 10.085, 15.64], [8.528, 7.067, 19.026], [4.879, 1.866, 17.815], [6.167, 8.384, 15.494], [4.631, 0.199, 19.971], [5.215, 4.034, 19.479], [2.87, 1.848, 16.0], [9.74, 9.988, 16.67], [3.016, 6.377, 19.197], [8.705, 3.182, 17.792], [7.439, 2.107, 18.208], [1.542, 7.186, 18.883], [1.993, 3.189, 19.289], [0.043, 10.113, 20.927], [4.277, 0.961, 16.399], [8.334, 3.925, 16.343], [3.456, 4.296, 17.532], [8.485, 1.883, 22.628], [6.77, 2.439, 22.945], [0.653, 7.635, 20.335], [5.694, 7.66, 16.932], [8.509, 0.474, 16.05], [10.304, 2.524, 17.663]]}, "structure_after_r2SCAN": {"cell_angstrom": [10.5, 10.5, 32.0], "elements": "O O O O O Si Si O Si Si Si Si O O O O O O Si O O O Si O Si Si O Si Si O O O O O O Si O O O O Si O O O O Si Si Si O O O Si Si Si O O O O O O O Si O O O Si O O Si Si O O Hf Hf O Hf Hf O Hf O O O O O Hf O O O O Hf O O Hf Hf Hf Hf Hf O Hf O O Hf Hf O O O O O O O O Hf O O Hf O Hf O O O O O Hf O O Hf O O O O O Hf O O O O Hf O Hf O O O Hf O O O O O O O O O O Ba O O O O O Tc O Tc O Tc O O Tc O Ba O Tc O Tc O O", "tags": "1110001010101101001111000100110001011100111010110101001111011100011100002121211222111211111221211111222121112222222222212111111221222111211212221111111111111111111111111111111", "positions_angstrom": [[7.374, 0.644, 10.011], [1.249, 7.92, 9.784], [9.798, 8.611, 12.78], [3.056, 2.138, 5.417], [9.836, 2.84, 7.71], [6.588, 8.017, 8.667], [9.52, 7.061, 12.345], [6.633, 6.939, 7.463], [2.792, 8.237, 9.452], [5.746, 5.693, 6.975], [5.799, 3.578, 11.421], [9.728, 3.36, 6.156], [9.44, 9.648, 10.478], [3.486, 1.641, 13.328], [7.892, 8.933, 8.512], [2.695, 0.366, 11.212], [4.562, 0.267, 6.585], [6.863, 2.815, 7.65], [6.572, 6.632, 11.61], [1.818, 2.723, 11.7], [6.881, 2.505, 11.995], [6.579, 7.392, 10.168], [1.737, 2.535, 6.251], [1.404, 1.349, 7.327], [3.181, 6.99, 6.83], [0.667, 6.424, 10.04], [0.522, 5.616, 8.659], [4.098, 9.515, 7.451], [9.506, 10.024, 12.043], [3.791, 9.38, 13.102], [2.936, 9.624, 8.603], [5.341, 8.984, 8.34], [10.031, 4.957, 6.281], [0.233, 0.58, 12.22], [1.696, 6.51, 6.429], [1.325, 1.263, 11.213], [3.651, 8.158, 10.801], [2.734, 6.969, 13.044], [3.284, 7.019, 8.465], [5.412, 4.876, 8.336], [3.86, 0.333, 12.375], [0.617, 1.55, 9.8], [6.436, 5.044, 11.329], [1.871, 3.975, 7.02], [4.396, 3.732, 12.209], [6.883, 3.196, 6.055], [1.68, 5.767, 12.723], [2.993, 3.123, 12.737], [3.531, 8.483, 6.328], [2.26, 4.414, 13.462], [0.426, 2.668, 5.295], [3.877, 7.915, 12.385], [5.512, 3.273, 8.45], [0.095, 1.511, 8.283], [9.751, 6.674, 10.775], [7.923, 6.811, 12.511], [1.627, 5.616, 11.092], [0.148, 6.18, 13.172], [6.562, 4.777, 5.926], [5.381, 0.418, 11.79], [8.062, 0.173, 12.467], [8.505, 10.187, 9.287], [9.449, 0.382, 8.185], [4.343, 6.039, 6.25], [8.344, 2.953, 5.448], [6.916, 0.925, 11.57], [5.426, 2.911, 9.991], [5.336, 7.206, 12.5], [0.892, 5.282, 7.121], [4.426, 1.811, 6.208], [4.299, 2.592, 7.631], [5.72, 2.302, 5.36], [7.905, 2.264, 26.491], [1.273, 2.017, 20.022], [2.652, 1.12, 26.91], [6.242, 5.983, 21.021], [4.404, 2.27, 26.49], [6.441, 4.673, 23.293], [0.929, 9.292, 22.56], [2.649, 6.374, 26.918], [0.902, 3.524, 24.912], [9.652, 8.813, 26.86], [6.946, 10.002, 22.628], [7.329, 7.089, 17.03], [3.644, 0.849, 21.623], [6.157, 1.12, 26.914], [7.53, 1.026, 20.29], [7.447, 3.531, 21.309], [2.294, 7.638, 22.823], [8.137, 8.282, 22.787], [1.049, 6.929, 18.097], [0.899, 6.049, 25.104], [4.4, 7.524, 26.488], [6.097, 2.474, 19.844], [9.652, 10.181, 25.381], [4.304, 7.751, 22.897], [9.035, 0.704, 21.578], [9.888, 2.606, 20.708], [9.508, 4.544, 21.245], [2.184, 2.383, 21.867], [9.65, 6.372, 26.921], [0.901, 2.266, 26.491], [6.153, 10.185, 25.385], [2.58, 10.301, 23.181], [6.152, 6.376, 26.917], [4.093, 10.685, 16.488], [9.5, 9.334, 16.861], [2.514, 4.893, 23.295], [7.904, 0.798, 25.093], [6.151, 3.562, 26.865], [9.653, 3.558, 26.873], [2.651, 10.187, 25.382], [2.649, 8.815, 26.854], [0.901, 8.775, 24.901], [7.902, 7.521, 26.49], [0.901, 0.802, 25.095], [9.652, 4.931, 25.398], [7.911, 3.521, 24.912], [6.148, 8.816, 26.86], [6.008, 1.744, 15.295], [4.403, 8.776, 24.902], [2.628, 0.601, 20.046], [6.352, 9.67, 20.617], [10.814, 0.569, 18.547], [2.582, 9.191, 18.214], [3.189, 4.118, 21.498], [4.533, 9.271, 21.673], [7.907, 8.77, 24.904], [4.401, 6.048, 25.105], [9.578, 10.037, 23.272], [4.405, 0.802, 25.098], [6.152, 4.936, 25.396], [2.654, 3.561, 26.865], [6.102, 1.929, 23.308], [0.848, 5.272, 21.126], [8.479, 9.183, 20.925], [0.9, 7.523, 26.487], [9.722, 4.894, 23.223], [0.953, 6.109, 22.917], [9.651, 1.115, 26.911], [10.11, 7.641, 22.765], [7.904, 6.048, 25.104], [2.649, 4.934, 25.394], [4.404, 3.524, 24.908], [8.27, 6.176, 21.25], [4.686, 2.78, 21.408], [6.323, 7.334, 22.838], [6.51, 9.503, 18.212], [9.272, 5.004, 19.07], [6.276, 7.669, 20.075], [4.352, 5.977, 21.811], [4.62, 7.514, 17.095], [1.101, 10.815, 15.843], [9.011, 7.664, 18.959], [5.206, 2.397, 17.955], [6.238, 9.044, 15.414], [5.136, 0.708, 20.171], [5.712, 4.569, 19.657], [3.521, 2.891, 15.884], [10.301, 10.83, 16.902], [3.39, 6.892, 19.562], [9.284, 3.696, 17.884], [7.824, 2.887, 18.366], [2.066, 7.878, 19.106], [2.534, 3.66, 19.654], [0.415, 10.774, 21.255], [4.71, 1.741, 16.364], [9.158, 4.437, 16.389], [3.832, 4.905, 17.785], [8.815, 2.223, 23.023], [7.272, 3.088, 23.073], [1.113, 8.375, 20.502], [6.14, 8.331, 16.941], [9.24, 1.59, 16.497], [10.888, 3.057, 18.126]]}, "run_times": ["melt and quench of 2 cells with the learned potential PET-MAD, 64 runs (175 atoms): 2,248 to 10,662 s each on 4 vCPUs (AMD EPYC, Intel Xeon).", "r²SCAN relaxation, 127 runs (175 atoms): 218 to 2,602 s each on 16 vCPUs (AMD EPYC, Intel Xeon).", "HSE06 single point, 2 runs (175 atoms): 895 to 1,028 s each on 16 vCPUs (AMD EPYC)."]}